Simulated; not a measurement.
{"formula": "La4FeSi", "space_group": "P-1", "property": "magnetic moments under pressure", "method": {"name": "r²SCAN, from cells of slightly less and more volume with the shape and atoms relaxed, at 0 K", "program": "dft", "known_error": "In our tests of r²SCAN on three strongly magnetic metals, the net moment's fall with pressure was within 12% of the measured one in two of them, but three times too small in YFe₂, and in 29 crystals whose d ln m/d ln V was 1 or more, another meta-GGA found no magnetic order in half, and typically differed by a factor of two in the rest."}, "notes": ["The remaining notes are on the crystal's structure and ground state.", "r²SCAN puts the magnetic metals Cr, Fe and Co too low in energy beside many of their compounds, so one that has been made can seem unstable, most of all where that element is among its competing phases.", "r²SCAN can give a metal moments that are too large, or that the real one lacks, and can choose the wrong order."], "caution": "Some of these results are doubtful; see the notes after them.", "values": {"log_moment_slope_with_log_volume": null, "hydrostatic_bulk_modulus_GPa": null}, "structure": {"cell": {"a": 6.405, "b": 7.912, "c": 8.268, "alpha": 113.23, "beta": 104.47, "gamma": 100.35}, "sites": [["La", "2i", 0.0509, 0.2602, 0.3529], ["La", "2i", 0.2144, 0.3217, 0.8718], ["La", "2i", 0.3492, 0.9299, 0.1057], ["La", "2i", 0.3762, 0.7069, 0.3995], ["Fe", "2i", 0.1774, 0.9942, 0.4989], ["Si", "2i", 0.4179, 0.6292, 0.7485]], "relaxed_in": "r²SCAN", "starting_structure": "a guess, made by putting other elements into a known structure and scaling its cell"}, "ground_state": {"method": "r²SCAN", "program": "dft", "energy_above_hull_meV_per_atom": 104, "magnetic_order": "ferromagnetic", "kind_of_order_is_decided_in_this_method": false}, "notes_on_the_results": {"notes": ["Under pressure the cell's shape doesn't follow smoothly, so the numbers that follow may be far off, and don't count as results. With 2% less and more volume (steps of 0.02 in ln V), and the shape and atoms relaxed, in the same magnetic order, the pressure changes by +0.70 and −0.65 GPa, which is a bulk modulus of 33.9 GPa. Each 1% of volume changes a by 0.41%, b by 0.26% and c by 0.32%, and the angles too. The integral of the spin density's size, which is 0.74 μB per atom, changes by −2.53% when squeezed and by +2.46% when stretched, so d ln m/d ln V is 1.25. The net moment changes by −0.019 and +0.023 μB per formula unit.", "The remaining notes are on the crystal's structure and ground state.", "The crystal's relaxation began in space group C2/c with 12 atoms in the primitive cell, and didn't keep that symmetry."]}, "run_times": {"this_property": ["r²SCAN relaxation in a fixed cell, 11 runs (48 atoms, 70 k-points, spin-polarised): from 54 min (4 steps) to 2.5 h (8 steps) on 16 vCPUs, summing to 18 h."]}}